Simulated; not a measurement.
{"fragment": "H2O", "formula": "H2O", "face": "D0₂₃-ZrAl₃(110)", "about": "Part of a network of reactions for the thermal atomic layer deposition of ZrAl3 on itself. The slab was cut from the crystal at rev-vdW-DF2's lattice (a = 4.007, c = 17.296 Å), and is 8.6 Å thick, with its lowest 57% of atoms held and Al outermost. In rev-vdW-DF2 it had the lowest surface energy of 26 endings of 5 low-index faces that aren't polar, each in its smallest cell, at chemical potentials midway between those of the film's equilibria with its two neighbouring solids. In rev-vdW-DF2's tests of this slab with Cl, CO and an adatom, a finer k-mesh than the energies' moved an energy of adsorption by up to 0.03 eV (1.9%), a wider cell (where the site was the same) by 0.01 eV (0.7%), and more held layers by 0.05 eV (3.6%), where the percentages are of those energies' mean size. The film is taken to be this form of the crystal, though it may grow in another, or be amorphous.", "method": "Plane-wave PAW DFT. rev-vdW-DF2 made the structures and vibrations, from starts that learned potentials proposed, and r²SCAN+rVV10, optB88-vdW and RPBE are single points on those structures. optB88-vdW is close kin to rev-vdW-DF2, so their agreement shows little, and RPBE has no dispersion, so it binds large fragments too weakly. A star marks what is adsorbed. Each fragment is alone in its cell on a clean face, where a film that grows is crowded and rough. Energies are electronic, with no zero-point energy unless they say so. The slab is Al66Zr18, with its lowest 48 atoms held, in a cell of 1.47 nm² by 25 Å, with a dipole correction. Its k-mesh is 2×2 shifted for structures and 3×3 shifted for energies, which are extrapolated from a Gaussian smearing of 0.2 eV. Each energy had a search for lower electronic states. rev-vdW-DF2's also tested for a magnet, and the other methods have spin only where it found one. Free molecules and solids were relaxed in rev-vdW-DF2 too, in cells and meshes of their own, and each method has one cutoff for them and the slab. Atoms count as bonded within 1.22 times the sum of their covalent radii plus 0.1 Å, and hollows of different stacking aren't told apart. Wavenumbers are with the slab held still, so by the reduced mass the stretch of a bond to one of its atoms is too low, by up to about half where that atom is much the lighter.", "search": "The learned potential PET-MAD relaxed 32 starts, which were made by docking it at random sites. It then tried 16 changes to the lowest. Another learned potential relaxed 96 more starts. DFT relaxed 4 of the proposed structures.", "known_errors": ["Against 9 binding energies of H, O and small molecules on Ru, Rh and Ir, derived from measurements, the mean absolute error was 0.33 eV (29% of the mean size) in rev-vdW-DF2, 0.49 (43%) in r²SCAN+rVV10, 0.33 (29%) in optB88-vdW and 0.29 (25%) in RPBE. In rev-vdW-DF2, all of them were too strong. RPBE's error is mostly that of NH₃ and two alkanes, which it binds too weakly or not at all. In rev-vdW-DF2, 7 differences between them of over 0.2 eV (0.61 on average) were 25% off, and 100% had the right sign. So rev-vdW-DF2 missed our pass mark (0.2 eV and 25%, with differences under 50% off and 85% right in sign). Trends between faces are barely tested. No measured case had a halogen, a precursor or a large ligand, or was on Mo or a compound.", "A random 75 early fragments were searched again, about three times as hard and from another seed. In rev-vdW-DF2 that found a state over 0.1 eV lower (3% of a mean formation energy) in 6 of them, by at most 0.8 eV. The larger ones among them had had about 50 to 65 starts on PET-MAD, where later ones have 112."], "adsorption_energy_eV": {"reaction": "H2O(g) → H2O*", "rev-vdW-DF2": -0.59, "r²SCAN+rVV10": -0.68, "optB88-vdW": -0.58, "RPBE": -0.3, "range": "0.38 eV, 71% of their mean size (0.10 eV without RPBE)", "signs": "agree"}, "desorption": {"about": "Whole, by detailed balance with an ideal gas, assuming that every collision sticks with no barrier, on 15 sites a nm². It may react sooner. The adsorbate's atoms vibrate harmonically on a rigid slab, with imaginary modes and those under 50 cm⁻¹ raised to that, which understates the entropy of what is loosely bound.", "°C": [200, 300, 400], "rev-vdW-DF2_zero_point_change_on_adsorbing_eV": 0.07, "free_energy_of_adsorption_at_10_Pa_eV": {"rev-vdW-DF2": [0.49, 0.7, 0.91], "r²SCAN+rVV10": [0.4, 0.62, 0.83], "optB88-vdW": [0.5, 0.71, 0.92], "RPBE": [0.78, 0.99, 1.2]}, "log10_rate_constant_per_s": {"rev-vdW-DF2": [9.5, 10.4, 11.0], "r²SCAN+rVV10": [8.6, 9.7, 10.4], "optB88-vdW": [9.6, 10.5, 11.1], "RPBE": [12.6, 13.0, 13.2], "range": [4.0, 3.3, 2.8], "range_without_RPBE": [1.0, 0.8, 0.7]}}, "in_rev-vdW-DF2": {"bonded": "O to 1 Al", "bonds_to_the_slab_Å": {"O1–Al(s)": [2.06]}, "own_bonds_Å": {"O1–H2": 0.99, "O1–H3": 0.98}, "bader_charge_e": -0.11, "bader_charges_e": {"O1": -1.25, "H2": 0.57, "H3": 0.57}, "work_function_eV": {"clean": 4.21, "with_it": 3.87}, "largest_move_of_a_slab_atom_Å": 0.1, "wavenumbers_cm-1": "65 100 175 242 487 599 1534 3434 3579", "poses_and_their_eV_above_it_on_the_structures_mesh": [["O to 1 Al", 0.0], ["O to 1 Al", 0.02]], "structure_Å": "O1 0.00 0.00 1.81; H2 0.91 -0.39 1.84; H3 -0.60 -0.65 2.23; Al(s) -0.35 0.24 -0.21"}, "run_times": ["a search for a fragment's poses with the learned potential PET-MAD (87 atoms): 123 s on 16 vCPUs (Intel Xeon).", "relaxations with a learned potential, and not DFT (87 atoms): 8 s on one shared H100.", "rev-vdW-DF2 relaxation of a slab, 5 runs (84 to 87 atoms): 34 to 278 s each on 16 vCPUs (AMD EPYC, Intel Xeon).", "rev-vdW-DF2 single point on a slab, with a search for lower electronic states, 3 runs (84 to 87 atoms): 63 to 272 s each on 16 vCPUs (AMD EPYC, Intel Xeon).", "r²SCAN+rVV10 single point on a slab, with a search for lower electronic states, 2 runs (84 to 87 atoms): 95 to 99 s each on 16 vCPUs (AMD EPYC).", "optB88-vdW single point on a slab, with a search for lower electronic states, 2 runs (84 to 87 atoms): 32 to 56 s each on 16 vCPUs (AMD EPYC).", "RPBE single point on a slab, with a search for lower electronic states, 2 runs (84 to 87 atoms): 31 to 69 s each on 16 vCPUs (AMD EPYC, Intel Xeon).", "rev-vdW-DF2 force constants of an adsorbate by finite differences in the DFT code (87 atoms): 184 s on 16 vCPUs (AMD EPYC)."]}